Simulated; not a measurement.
{"formula": "Tc", "space_group": "P6_3/mmc", "property": "the elastic constants, and the bulk, shear and Young's moduli", "method": {"name": "small strains, starting from the crystal as relaxed in LAK", "program": "VASP 6.6.1", "run_in": "LAK", "as_run": ["VASP strained the relaxed crystal, in LAK."], "in_general": "The cell is strained slightly along each independent direction, its atoms are relaxed, and the elastic constants are read from the stresses, in the ground state's own method and magnetic order. The moduli are Hill's means for a dense polycrystal at 0 K. They say how a perfect crystal gives at first, and nothing of when it yields or breaks. Our DFT code, VASP or ABINIT gives the forces and stresses, and our own scripts fit the constants to them. Outside our DFT code they also relax the atoms, and they correct VASP's stress for its cutoff."}, "notes": ["VASP strained the relaxed crystal, in LAK."], "caution": "Some of these results are doubtful; see the notes after them.", "structure": {"cell": {"a": 2.767, "c": 4.44}, "sites": [["Tc", "2c", "1/3", "2/3", 0.25]], "relaxed_in": "LAK", "starting_structure": "a measured one from the Crystallography Open Database"}, "values": {"bulk_modulus_in_GPa": null, "shear_modulus_in_GPa": null, "Young's_modulus_in_GPa": null}, "notes_on_the_results": {"notes": ["Stiffness: a strain of about 2% moves atoms by up to 0.07 Å, which gains up to 11 meV per atom, so the crystal is unstable or nearly so, and there are no reliable elastic constants.", "A linear fit to the stresses all the same gives, in GPa, C₁₁ = 455, C₁₂ = 223, C₁₃ = 172, C₃₃ = 501, C₄₄ = 78.9 (atoms relaxed under strains of about 2%, x along a and y in the plane of a and b). Hill's mean of those gives a bulk modulus of 283 GPa and a shear modulus of 107 GPa. These numbers may be far off, and don't count as results."]}, "run_times": {"this_calculation": ["The learned potential PET-OMat, finite-difference Hessian to precondition DFT's relaxation, 4 runs (2 atoms): 1 to 10 s each on 4 vCPUs (AMD EPYC), summing to 22 s.", "VASP, LAK relaxation in a fixed cell for the elastic constants, 2 runs (2 atoms, 15,979 k-points, 1 step): 60 s to 2.0 min each on 16 vCPUs (AMD EPYC).", "VASP, LAK relaxation in a fixed cell for the elastic constants, 2 runs (2 atoms, 15,979 k-points): 31 min (12 steps) and 50 min (15 steps) on 32 vCPUs (AMD EPYC).", "VASP, LAK single point for the elastic constants (2 atoms, 15,979 k-points): 53 s on 16 vCPUs (AMD EPYC).", "Together these used 44 vCPU-hours."]}}